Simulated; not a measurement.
{"formula": "RbCaCrCl6", "space_group": "P-31c", "property": "effective masses", "method": {"name": "r²SCAN+U+rVV10 without spin–orbit coupling or phonons, as the bare bands' conductivity masses, averaged over each edge's carriers at 300 K", "program": "The DFT code and BoltzTraP2 26.3.1"}, "notes": ["A carrier's mass is the harmonic mean over directions.", "The distance to the next band is the least at one k-point, among the states within 0.1 eV of the edge.", "A density-of-states mass is that of one band with both spins which would hold as many carriers.", "The moments are held in their order, which a real crystal may have lost at 300 K. Another order, even of nearly the same energy, can halve or double a heavy mass.", "These masses can depend strongly on the U, and with the same U two codes differed by a quarter in one of our tests. Real carriers in such a crystal may hop as small polarons, which are left out.", "Coordinates of k are in the reciprocal axes of the conventional cell.", "The remaining notes are on the crystal's structure and ground state.", "In our tests on five chlorides and bromides, the gap in r²SCAN with a U was up to 1.5 eV too narrow.", "r²SCAN+U+rVV10 can choose the wrong magnetic order, or give one to a crystal that really has none."], "caution": "Some of these results are doubtful; see the notes after them.", "values": {"electron_mass_mₑ": 28, "electron_masses_by_direction_mₑ": {"in the ab plane": 23, "along c": 44}, "electron_density_of_states_mass_mₑ": 16, "effective_density_of_conduction_states_at_300_K_per_cm3": 1.6e+21, "conduction_bottom_at": "M", "distance_to_the_next_conduction_band_of_its_spin_eV": 0.0, "distance_to_the_conduction_bottom_of_the_other_spin_eV": 1.32, "hole_mass_mₑ": 14, "hole_masses_by_direction_mₑ": {"in the ab plane": 12, "along c": 23}, "hole_density_of_states_mass_mₑ": 10, "effective_density_of_valence_states_at_300_K_per_cm3": 8e+20, "valence_top_at": "near k = (0.6, −0.28, 0.41)", "distance_to_the_next_valence_band_of_its_spin_eV": 0.0, "distance_to_the_valence_top_of_the_other_spin_eV": 0.28}, "structure": {"cell": {"a": 6.674, "c": 13.918}, "sites": [["Rb", "2b", 0, 0, 0], ["Ca", "2c", "1/3", "2/3", 0.25], ["Cr", "2d", "2/3", "1/3", 0.25], ["Cl", "12i", 0.0397, 0.3865, 0.6501]], "relaxed_in": "r²SCAN+U+rVV10 (U = 1 eV on Cr)", "starting_structure": "a calculated one from the Alexandria database"}, "ground_state": {"method": "r²SCAN+U+rVV10", "program": "dft", "energy_above_hull_meV_per_atom": 45, "magnetic_order": "ferromagnetic", "kind_of_order_is_decided_in_this_method": false}, "notes_on_the_results": {"notes": ["The conduction band comes within 0.02 eV of its bottom at a point near k = (0.6, −0.28, 0.41) too.", "The interpolation failed our checks on a uniform k-mesh of 108 points, so these masses are from one of 324, with any finer points near the band edges.", "The remaining notes are on the crystal's structure and ground state.", "The magnetic order is undecided, since the lowest states are too close to rank with confidence."], "on_the_method": {"known_error": "We have no test on magnets or on bands as narrow as its electrons' and holes', whose masses depend strongly on the functional and the U, and whose real carriers often hop as small polarons."}}, "run_times": {"this_property": ["r²SCAN+U+rVV10 single point with band energies, 11 runs (18 atoms, 75 k-points, spin-polarised): from 12 s (bands at 17 k-points) to 2.1 min (bands at 320 k-points) on 16 vCPUs (Intel Xeon), summing to 9.7 min.", "BoltzTraP2, band interpolation and Boltzmann transport, 2 runs (18 atoms, 26 bands): 3 s (41 irreducible k-points) and 6 s (265 irreducible k-points) on 4 vCPUs (AMD EPYC).", "Together these used 2.6 vCPU-hours."]}}